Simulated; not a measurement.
{"formula": "PbCrO4", "space_group": "P2_1/c", "property": "the thermal expansion, the Grüneisen parameter, and the volume and bulk modulus when warm", "method": {"name": "quasi-harmonic phonons, starting from the crystal as relaxed in r²SCAN", "program": "The DFT code; the learned potential PET-OMAD; the learned potential PET-MAD; the learned potential PET-OMat", "settings": {"functional": "PBEsol", "axes": false}, "run_in": "PBEsol", "by_quantity": ["bulk modulus: PBEsol, Reuss's bound at 300 K, on the crystal relaxed again in that", "Grüneisen parameter: PBEsol, quasi-harmonic to first order, at 300 K, on the crystal relaxed again in that", "heat capacity: PBEsol, quasi-harmonic to first order, at constant pressure, with the electrons' part, if any, at 300 K, on the crystal relaxed again in that", "linear thermal expansion: PBEsol, quasi-harmonic to first order, at 300 K, on the crystal relaxed again in that; a mean over directions"], "in_general": "Phonons at a few wavevectors are calculated with the crystal pulled and pushed, after relaxing it in the chosen functional. Grüneisen's relation gives the expansion, at the volume of 0 K. Further anharmonicity and magnetic disorder are left out. For 50 simple crystals at 300 K, PBEsol and r²SCAN were typically 5–10% off measurement, and one time in ten a quarter off (Adachi, 2009; Corruccini and Gniewek, 1961; others). The DFT code gives the forces and stresses. Our own scripts take the compliance and the phonons by finite differences, and sum over the modes. Learned potentials, on structures that they relaxed, usually guide the choice of wavevectors and swelling.", "caveats": ["Learned potentials only chose its wavevectors and screened its stability.", "Here the full approximation takes each frequency as a straight line in the strain. In our test on seven cubic crystals, a fifth to a third of its rise over the first-order value came from that simplification.", "This first-order formula was chosen here over the full quasi-harmonic one because it matched measured expansions better, and this crystal may have been among those compared."]}, "caution": "Some of these results are doubtful; see the notes after them.", "structure": {"cell": {"a": 6.805, "b": 7.437, "c": 8.741, "beta": 127.18}, "sites": [["Pb", "4e", 0.1803, 0.1406, 0.2825], ["Cr", "4e", 0.3206, 0.6649, 0.2013], ["O", "4e", 0.1437, 0.6556, 0.6267], ["O", "4e", 0.1936, 0.509, 0.2486], ["O", "4e", 0.3472, 0.5995, 0.0333], ["O", "4e", 0.3983, 0.2113, 0.1125]], "relaxed_in": "r²SCAN", "starting_structure": "a measured one from the Crystallography Open Database"}, "values": {"mean_linear_thermal_expansion_at_300_K_by_PBEsol_in_10⁻⁶/K": 19.1, "mean_linear_thermal_expansion_from_300_to_1000_K_by_PBEsol_in_10⁻⁶/K": null, "mean_Grüneisen_parameter_at_300_K_by_PBEsol": 1.15, "thermal_pressure_coefficient_at_300_K_by_PBEsol_in_MPa/K": 2.5, "Reuss_bulk_modulus_at_300_K_by_PBEsol_in_GPa": "37.3 (and 46.2 at 0 K without vibrations)", "heat_capacity_at_constant_pressure_at_300_K_by_PBEsol_in_J/(K·mol_of_atoms)": 19.4, "volume_at_300_K_with_vibrations_by_PBEsol_in_Å³_per_atom": "14.77 (and 14.49 without them)", "mean_linear_thermal_expansion_at_300_K_in_the_full_quasi-harmonic_approximation_by_PBEsol_in_10⁻⁶/K": null, "share_of_the_positive_part_of_the_expansion_at_300_K_that_modes_with_a_negative_Grüneisen_parameter_cancel_by_PBEsol_in_%": 2}, "notes_on_the_results": {"notes": ["Thermal expansion, quasi-harmonic to first order, in the DFT code with PBEsol, after relaxing the crystal again in that method, to 14.49 Å³ per atom. The calculation is without spin, as the crystal had no moments in r²SCAN. The phonons are frozen waves at one special wavevector, in a supercell of 48 atoms, with the crystal pulled and pushed by up to 0.8%. The wavevectors were chosen by the learned potentials PET-OMAD and PET-MAD, which give 22.3 and 18.6 × 10⁻⁶/K for the mean coefficient, on structures that the potentials relaxed and DFT didn't. In our tests on smaller cells such a set typically missed a denser one's mean coefficient by 1%, and one time in ten by 4%.", "At 300 K the mean linear coefficient is 19.1 × 10⁻⁶/K. The mean coefficient is 16.5 at 100 K, 18.4 at 200 K, 19.4 at 400 K, 19.6 at 500 K and 19.9 at 700 K. By 1000 K its mean length has changed by over 1.7%, beyond which this first-order theory isn't trusted. At face value, and if the crystal stays solid, it gives 20.0 at 1000 K, 20.0 at 1300 K and an average of 19.7 from 300 to 1000 K, which isn't counted as a result. The modes and the stiffness are kept as at 0 K, so a real crystal's coefficient usually rises further when hot.", "At 300 K the coefficient is the mean Grüneisen parameter, 1.15, times the heat capacity, 2.17 J/(K cm³), over three times the bulk modulus, 43.7 GPa by Reuss's bound, all at the volume that zero-point motion gives at 0 K. The first two multiply to the thermal pressure coefficient, by which the pressure rises at fixed volume: 2.50 MPa/K. The full quasi-harmonic approximation, which lets the crystal soften as it swells, gives 26.3 × 10⁻⁶/K, which differs by over 15%, and so isn't counted as a result. In our test on alkali halides it was, in PBEsol, 30 to 60% above measurement, and in r²SCAN 10 to 25%, while the first-order value was within 10% in both. Here the full approximation takes each frequency as a straight line in the strain. In our test on seven cubic crystals, a fifth to a third of its rise over the first-order value came from that simplification.", "The lowest third of the modes, at 77 cm⁻¹ on average and with 48% of their kinetic energy on Pb, have a Grüneisen parameter of 2.10, and add 15.0 × 10⁻⁶/K to the mean coefficient. For the middle third (251 cm⁻¹, 87% on O) those are 0.56 and 3.6, and for the highest (718 cm⁻¹, 77% on O) 0.16 and 0.5. In our test, a finer set of wavevectors typically moved such a parameter by under 0.1, but by up to 0.4, and a frequency by up to 6%. Modes with a negative Grüneisen parameter cancel 2% of what the rest adds.", "Zero-point motion changes the static crystal's volume by +0.53%, and warming to 300 K by a further +1.42%, which makes 14.77 Å³ per atom. That takes the bulk modulus from the static crystal's 46.2 GPa to 37.3. The heat capacity at 300 K is 19.1 J/(K·mol of atoms) at constant volume, and 19.4 at constant pressure.", "The calculated modes' frequencies follow, in cm⁻¹ at the volume of 0 K, with each one's Grüneisen parameter under an even pressure in brackets. At q = (0, 1/2, 1/2): 2 × 33 (0.18), 2 × 39 (6.41), 2 × 40 (5.66), 2 × 48 (1.39), 2 × 69 (1.79), 2 × 72 (2.17), 2 × 80 (2.12), 2 × 83 (−0.58), 2 × 103 (1.85), 2 × 113 (0.78), 2 × 120 (1.20), 2 × 124 (2.16), 2 × 135 (1.55), 2 × 135 (1.14), 2 × 143 (0.99), 2 × 166 (0.99), 2 × 169 (0.79), 2 × 179 (0.58), 2 × 327 (−0.03), 2 × 327 (0.07), 2 × 351 (0.09), 2 × 359 (−0.06), 2 × 359 (0.05), 2 × 362 (0.04), 2 × 378 (0.22), 2 × 381 (0.08), 2 × 403 (0.16), 2 × 406 (0.08), 2 × 846 (0.53), 2 × 857 (0.44), 2 × 865 (0.11), 2 × 873 (0.01), 2 × 881 (0.19), 2 × 883 (0.13), 2 × 919 (0.02), 2 × 925 (0.12). Here q is in the reciprocal axes of the conventional cell.", "In DFT the crystal is stable at the wavevectors that were calculated, near the volume that zero-point motion gives it, and hasn't been tested elsewhere. It is stable throughout the zone in the learned potentials PET-OMAD, PET-MAD and PET-OMat, on structures that the potentials relaxed and DFT didn't. Left out are defects, melting and other changes of phase, and any anharmonicity beyond the modes' shift with strain."], "on_the_method": {"caveats": ["The wavevectors were chosen by the learned potentials PET-OMAD and PET-MAD, which give 22.3 and 18.6 × 10⁻⁶/K for the mean coefficient, on structures that the potentials relaxed and DFT didn't. In our tests on smaller cells such a set typically missed a denser one's mean coefficient by 1%, and one time in ten by 4%.", "The full quasi-harmonic approximation, which lets the crystal soften as it swells and here, as a simplification, takes each frequency as a straight line in the strain, gives 26.3 × 10⁻⁶/K, which differs by over 15%, and so isn't counted as a result. In our test on alkali halides it was, in PBEsol, 30 to 60% above measurement, and in r²SCAN 10 to 25%, while the first-order value was within 10% in both.", "For the middle third (251 cm⁻¹, 87% on O) those are 0.56 and 3.6, and for the highest (718 cm⁻¹, 77% on O) 0.16 and 0.5. In our test, a finer set of wavevectors typically moved such a parameter by under 0.1, but by up to 0.4, and a frequency by up to 6%."]}}, "run_times": {"this_calculation": ["PBEsol single point, 49 runs (24 atoms): from 10 s to 22 s (both of those: 72 k-points) on 4 vCPUs, summing to 11 min.", "PBEsol single point, 37 runs: from 12 s (24 atoms, 120 k-points) to 63 s (48 atoms, 40 k-points) on 16 vCPUs, summing to 17 min.", "PBEsol relaxation (24 atoms, 36 k-points, 10 steps): 32 s on 16 vCPUs (AMD EPYC).", "The learned potential PET-OMAD, relaxation, and quasi-harmonic phonons in supercells (24-atom unit cell): 1.7 min on 4 vCPUs (Intel Xeon).", "The learned potential PET-MAD, relaxation, and quasi-harmonic phonons in supercells (24-atom unit cell): 3.0 min on 4 vCPUs (Intel Xeon).", "The learned potential PET-OMat, relaxation, and quasi-harmonic phonons in supercells (24-atom unit cell): 1.7 min on 4 vCPUs (Intel Xeon).", "Together these used 5.8 vCPU-hours."]}}